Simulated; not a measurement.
{"formula": "GaBrCl", "space_group": "C2/m", "property": "relaxed structure and formation energy", "method": {"name": "r²SCAN+rVV10", "program": "dft", "known_error": "On crystals of molecules or chains in our tests, it missed measured formation enthalpies by 0.07 eV per atom and volumes by 3% on average. Its competing phases and elements may have used any of our builds. Put on one zero, their energies agreed within 0.13 meV per atom in nine of ten, but about one magnetic run in fifty ended in another state."}, "notes": ["DFT took every step of the relaxation. No distortion of lower symmetry was looked for, except any that an order of spins or orbitals brings, so the crystal may be unstable against one.", "The hull is built from a list of measured and predicted phases of these elements, in the same method. Most of those were relaxed by a learned potential and then loosely by DFT, which in a few left the potential's cell as it was.", "The formation energy is relative to α-Ga, solid Br₂ and Cl₂ molecules.", "The gap of a halide in r²SCAN+rVV10 is typically 25 to 35% too narrow, by our tests."], "caution": "Some of these results are doubtful; see the notes after them.", "structure": {"cell": {"a": 9.758, "b": 7.17, "c": 5.089, "beta": 103.28}, "sites": [["Ga", "4i", 0.0701, 0, 0.332], ["Br", "4i", 0.3127, 0, 0.4262], ["Cl", "4g", 0, 0.2276, 0]], "relaxed_in": "r²SCAN+rVV10", "before_relaxation": {"source": "a calculated one from the Alexandria database", "space_group": "P-1", "cell": {"a": 5.063, "b": 6.386, "c": 7.539, "alpha": 89.26, "beta": 84.15, "gamma": 80.65}, "sites": [["Ga", "2i", 0.193, 0.0755, 0.4301], ["Br", "2i", 0.1736, 0.3205, 0.2025], ["Cl", "2i", 0.4367, 0.1966, 0.6506]]}}, "values": {"formation_energy_eV_per_atom": -1.045, "energy_above_hull_meV_per_atom": 13, "cohesive_energy_eV_per_atom": 2.99, "band_gap_eV": 3.29, "gap_is_direct": false, "least_direct_gap_eV": 3.33, "density_g_per_cm3": 3.55, "volume_Å3_per_atom": 28.87, "magnetic_order": "none", "dimensions_of_bonding": 1, "is_polar": false, "nearest_neighbours_Å": {"Ga–Br": 2.3, "Ga–Cl": 2.34}, "neighbours": {"Ga": "1 Br at 2.30 Å, 2 Cl at 2.34 Å and 1 Ga at 2.42 Å [GaBrCl₂, with angles of 89 and 105°]", "Br": "1 Ga at 2.30 Å", "Cl": "2 Ga at 2.34 Å (91° apart)"}, "lowest_mixture_of_other_formulas": [{"formula": "Ga2Br3Cl", "space_group": "Cc", "share_of_atoms": 0.667, "formation_energy_eV_per_atom": -0.957, "structure_is_from": "our own calculations"}, {"formula": "GaCl2", "space_group": "C2/m", "share_of_atoms": 0.333, "formation_energy_eV_per_atom": -1.258, "structure_is_by_analogy": true}], "energy_above_that_mixture_meV_per_atom": 13}, "notes_on_the_results": {"notes": ["The crystal's relaxation began in space group P-1 with 6 atoms in the primitive cell, and ended within 0.03 Å of the higher symmetry of space group C2/m.", "Through its 1 Br and 2 Cl, Ga shares an edge with 1 Ga.", "The strongest bonds, judged by their lengths, form chains, and the shortest contact between those is Br–Br at 3.56 Å.", "Started from a learned potential's guess instead, DFT relaxes the crystal into another form, which isn't clearly lower.", "The GaCl₂ in the mixture lies 30 meV per atom below a measured form, which is in space group Pnna (COD 2107309).", "Another structure of this formula, one built by analogy with a form of GaIBr, in space group P1, lies 1 meV per atom above the crystal, which counts as a tie, and has nearly the same volume.", "No moments survive from a start with parallel spins.", "The band gap is indirect, from a point near k = (0.4, 0.18, −0.41) to a point near k = (0.52, 0, −0.27). At their nearest, the two edges' k-points lie 0.26 Å⁻¹ apart. The least direct gap lies at a point near k = (0.51, 0, −0.31). Here k is in the reciprocal axes of the conventional cell."]}, "run_times": {"relaxation_and_ground_state": ["The learned potential PET-MAD, first guess at the structure, which DFT may not use (6 atoms): 12 s on 4 vCPUs (AMD EPYC).", "r²SCAN+rVV10 single point, 2 runs (6 atoms, spin-polarised): 8 s (48 k-points) and 10 s (45 k-points) on 4 vCPUs (Intel Xeon).", "r²SCAN+rVV10 relaxation, 5 runs (6 atoms): from 6 s (60 k-points, 2 steps) to 10 s (216 k-points, 2 steps) on 16 vCPUs (Intel Xeon), summing to 44 s.", "r²SCAN+rVV10 relaxation, 2 runs (6 atoms): 14 s (36 k-points, 6 steps) and 15 s (30 k-points, 12 steps) on 4 vCPUs (Intel Xeon).", "r²SCAN+rVV10 single point with band energies (6 atoms, 64 k-points, bands at 196 k-points): 8 s on 16 vCPUs (Intel Xeon).", "r²SCAN+rVV10 single point with band energies, 3 runs (6 atoms, 64 k-points): from 6 s (bands at 15 k-points) to 11 s (bands at 62 k-points) on 4 vCPUs (Intel Xeon), summing to 26 s.", "Together these used 20 vCPU-minutes."]}}